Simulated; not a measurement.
{"series": "insertion in a surface bond, as the crystal changes (reaction: SiH₂(g) + NH₂* → NH(SiH₃)*; face: (0001); cover of the other sites: H; other atom's group: H)", "what_changes": "the crystal", "about": "These values are gathered from the members' own records, and the series may have further members that aren't given here. A pair of members is compared in the methods that have both. The methods disagree on it if two put it in opposite orders, each by more than any stated margin, and it's otherwise too close to tell if one is within that margin. Signs are counted likewise. A percentage is null where the mean size is within the margin. Agreement between methods doesn't show that they're right.", "quantities": [{"quantity": "the barrier from the lowest earlier minimum on the surface to the saddle, in eV", "methods_and_checks": ["Plane-wave PAW DFT on slabs in the DFT code, with no zero-point terms. A learned potential proposed the structures, r²SCAN+rVV10 converged them, and any other method is a single point on those. This sort of step hasn't been checked against measurements. Where 17 of our saddles' energies from the gas were set against experiments, mostly for small molecules on silicon and metals, r²SCAN+rVV10 was off by 0.38 eV on average (70% of their mean size), and too low in 16. On the same structures the error was 0.30 eV (55%) in rev-vdW-DF2, 0.28 eV (51%) in RPBE. RPBE has no dispersion term, so can put a state that dispersion binds, as it does a large adsorbed molecule, far too high. The methods' agreement is therefore also counted without it."], "members": [{"member": "GaN, at a surface Ga atom, with one top atom in four uncovered", "note": "Its own record lists a doubt.", "r²SCAN+rVV10": 3.28, "HSE06-D3(BJ)": 3.47, "rev-vdW-DF2": 3.1, "RPBE": 3.1, "ωB97M-V": 3.59}, {"member": "InN, at a surface In atom, with one top atom in four uncovered", "note": "Its own record lists a doubt.", "r²SCAN+rVV10": 3.34, "HSE06-D3(BJ)": 3.53, "rev-vdW-DF2": 3.15, "RPBE": 3.15}], "agreement": {"margin": 0.03, "all methods but RPBE": {"on_each_member's_sign": {"agree": 2, "disagree": 0}, "on_each_pair's_order": {"agree": 1, "disagree": 0}}, "all methods": {"on_each_member's_sign": {"agree": 2, "disagree": 0}, "on_each_pair's_order": {"agree": 1, "disagree": 0}}, "HSE06-D3(BJ) against r²SCAN+rVV10": {"on_each_member's_sign": {"agree": 2, "disagree": 0}, "on_each_pair's_order": {"agree": 1, "disagree": 0}, "mean_difference": 0.19, "mean_absolute_difference_as_percent_of_the_mean_size": 5.7, "mean_absolute_difference_in_changes_between_members_as_percent_of_their_mean_size": 0.0}, "rev-vdW-DF2 against r²SCAN+rVV10": {"on_each_member's_sign": {"agree": 2, "disagree": 0}, "on_each_pair's_order": {"agree": 1, "disagree": 0}, "mean_difference": -0.185, "mean_absolute_difference_as_percent_of_the_mean_size": 5.6, "mean_absolute_difference_in_changes_between_members_as_percent_of_their_mean_size": 16.7}, "RPBE against r²SCAN+rVV10": {"on_each_member's_sign": {"agree": 2, "disagree": 0}, "on_each_pair's_order": {"agree": 1, "disagree": 0}, "mean_difference": -0.185, "mean_absolute_difference_as_percent_of_the_mean_size": 5.6, "mean_absolute_difference_in_changes_between_members_as_percent_of_their_mean_size": 16.7}}}, {"quantity": "the largest rise on the whole way from the reactants to the products, any desorption included, in eV", "methods_and_checks": ["Plane-wave PAW DFT on slabs in the DFT code, with no zero-point terms. A learned potential proposed the structures, r²SCAN+rVV10 converged them, and any other method is a single point on those. This sort of step hasn't been checked against measurements. Where 17 of our saddles' energies from the gas were set against experiments, mostly for small molecules on silicon and metals, r²SCAN+rVV10 was off by 0.38 eV on average (70% of their mean size), and too low in 16. On the same structures the error was 0.30 eV (55%) in rev-vdW-DF2, 0.28 eV (51%) in RPBE. RPBE has no dispersion term, so can put a state that dispersion binds, as it does a large adsorbed molecule, far too high. The methods' agreement is therefore also counted without it."], "members": [{"member": "GaN, at a surface Ga atom, with one top atom in four uncovered", "note": "Its own record lists a doubt.", "r²SCAN+rVV10": 3.28, "HSE06-D3(BJ)": 3.47, "rev-vdW-DF2": 3.1, "RPBE": 3.1, "ωB97M-V": 3.59}, {"member": "InN, at a surface In atom, with one top atom in four uncovered", "note": "Its own record lists a doubt.", "r²SCAN+rVV10": 3.34, "HSE06-D3(BJ)": 3.53, "rev-vdW-DF2": 3.15, "RPBE": 3.15}], "agreement": {"margin": 0.03, "all methods but RPBE": {"on_each_member's_sign": {"agree": 2, "disagree": 0}, "on_each_pair's_order": {"agree": 1, "disagree": 0}}, "all methods": {"on_each_member's_sign": {"agree": 2, "disagree": 0}, "on_each_pair's_order": {"agree": 1, "disagree": 0}}, "HSE06-D3(BJ) against r²SCAN+rVV10": {"on_each_member's_sign": {"agree": 2, "disagree": 0}, "on_each_pair's_order": {"agree": 1, "disagree": 0}, "mean_difference": 0.19, "mean_absolute_difference_as_percent_of_the_mean_size": 5.7, "mean_absolute_difference_in_changes_between_members_as_percent_of_their_mean_size": 0.0}, "rev-vdW-DF2 against r²SCAN+rVV10": {"on_each_member's_sign": {"agree": 2, "disagree": 0}, "on_each_pair's_order": {"agree": 1, "disagree": 0}, "mean_difference": -0.185, "mean_absolute_difference_as_percent_of_the_mean_size": 5.6, "mean_absolute_difference_in_changes_between_members_as_percent_of_their_mean_size": 16.7}, "RPBE against r²SCAN+rVV10": {"on_each_member's_sign": {"agree": 2, "disagree": 0}, "on_each_pair's_order": {"agree": 1, "disagree": 0}, "mean_difference": -0.185, "mean_absolute_difference_as_percent_of_the_mean_size": 5.6, "mean_absolute_difference_in_changes_between_members_as_percent_of_their_mean_size": 16.7}}}, {"quantity": "the saddle's energy from the gas, in eV", "methods_and_checks": ["Plane-wave PAW DFT on slabs in the DFT code, with no zero-point terms. A learned potential proposed the structures, r²SCAN+rVV10 converged them, and any other method is a single point on those. This sort of step hasn't been checked against measurements. Where 17 of our saddles' energies from the gas were set against experiments, mostly for small molecules on silicon and metals, r²SCAN+rVV10 was off by 0.38 eV on average (70% of their mean size), and too low in 16. On the same structures the error was 0.30 eV (55%) in rev-vdW-DF2, 0.28 eV (51%) in RPBE. RPBE has no dispersion term, so can put a state that dispersion binds, as it does a large adsorbed molecule, far too high. The methods' agreement is therefore also counted without it."], "members": [{"member": "GaN, at a surface Ga atom, with one top atom in four uncovered", "note": "Its own record lists a doubt.", "r²SCAN+rVV10": -0.76, "HSE06-D3(BJ)": -0.65, "rev-vdW-DF2": -0.59, "RPBE": -0.07, "ωB97M-V": -0.26}, {"member": "InN, at a surface In atom, with one top atom in four uncovered", "note": "Its own record lists a doubt.", "r²SCAN+rVV10": -0.49, "HSE06-D3(BJ)": -0.42, "rev-vdW-DF2": -0.37, "RPBE": 0.07}], "agreement": {"margin": 0.03, "all methods but RPBE": {"on_each_member's_sign": {"agree": 2, "disagree": 0}, "on_each_pair's_order": {"agree": 1, "disagree": 0}}, "all methods": {"on_each_member's_sign": {"agree": 1, "disagree": 1}, "on_each_pair's_order": {"agree": 1, "disagree": 0}}, "HSE06-D3(BJ) against r²SCAN+rVV10": {"on_each_member's_sign": {"agree": 2, "disagree": 0}, "on_each_pair's_order": {"agree": 1, "disagree": 0}, "mean_difference": 0.09, "mean_absolute_difference_as_percent_of_the_mean_size": 14.4, "mean_absolute_difference_in_changes_between_members_as_percent_of_their_mean_size": 14.8}, "rev-vdW-DF2 against r²SCAN+rVV10": {"on_each_member's_sign": {"agree": 2, "disagree": 0}, "on_each_pair's_order": {"agree": 1, "disagree": 0}, "mean_difference": 0.145, "mean_absolute_difference_as_percent_of_the_mean_size": 23.2, "mean_absolute_difference_in_changes_between_members_as_percent_of_their_mean_size": 18.5}, "RPBE against r²SCAN+rVV10": {"on_each_member's_sign": {"agree": 1, "disagree": 1}, "on_each_pair's_order": {"agree": 1, "disagree": 0}, "mean_difference": 0.625, "mean_absolute_difference_as_percent_of_the_mean_size": 100.0, "mean_absolute_difference_in_changes_between_members_as_percent_of_their_mean_size": 48.1}}}, {"quantity": "the adsorption energy, in eV", "methods_and_checks": ["Plane-wave PAW DFT on slabs in the DFT code, with no zero-point terms. A learned potential proposed the structures, r²SCAN+rVV10 converged them, and any other method is a single point on those. This sort of step hasn't been checked against measurements. Where 17 of our saddles' energies from the gas were set against experiments, mostly for small molecules on silicon and metals, r²SCAN+rVV10 was off by 0.38 eV on average (70% of their mean size), and too low in 16. On the same structures the error was 0.30 eV (55%) in rev-vdW-DF2, 0.28 eV (51%) in RPBE. RPBE has no dispersion term, so can put a state that dispersion binds, as it does a large adsorbed molecule, far too high. The methods' agreement is therefore also counted without it."], "members": [{"member": "GaN, at a surface Ga atom, with one top atom in four uncovered", "note": "Its own record lists a doubt. In its adsorbed state a bond of the surface's own has already changed.", "r²SCAN+rVV10": -4.04, "HSE06-D3(BJ)": -4.12, "rev-vdW-DF2": -3.68, "RPBE": -3.17, "ωB97M-V": -3.85}, {"member": "InN, at a surface In atom, with one top atom in four uncovered", "note": "Its own record lists a doubt. In its adsorbed state a bond of the surface's own has already changed.", "r²SCAN+rVV10": -3.83, "HSE06-D3(BJ)": -3.95, "rev-vdW-DF2": -3.51, "RPBE": -3.08}], "agreement": {"margin": 0.03, "all methods but RPBE": {"on_each_member's_sign": {"agree": 2, "disagree": 0}, "on_each_pair's_order": {"agree": 1, "disagree": 0}}, "all methods": {"on_each_member's_sign": {"agree": 2, "disagree": 0}, "on_each_pair's_order": {"agree": 1, "disagree": 0}}, "HSE06-D3(BJ) against r²SCAN+rVV10": {"on_each_member's_sign": {"agree": 2, "disagree": 0}, "on_each_pair's_order": {"agree": 1, "disagree": 0}, "mean_difference": -0.1, "mean_absolute_difference_as_percent_of_the_mean_size": 2.5, "mean_absolute_difference_in_changes_between_members_as_percent_of_their_mean_size": 19.0}, "rev-vdW-DF2 against r²SCAN+rVV10": {"on_each_member's_sign": {"agree": 2, "disagree": 0}, "on_each_pair's_order": {"agree": 1, "disagree": 0}, "mean_difference": 0.34, "mean_absolute_difference_as_percent_of_the_mean_size": 8.6, "mean_absolute_difference_in_changes_between_members_as_percent_of_their_mean_size": 19.0}, "RPBE against r²SCAN+rVV10": {"on_each_member's_sign": {"agree": 2, "disagree": 0}, "on_each_pair's_order": {"agree": 1, "disagree": 0}, "mean_difference": 0.81, "mean_absolute_difference_as_percent_of_the_mean_size": 20.6, "mean_absolute_difference_in_changes_between_members_as_percent_of_their_mean_size": 57.1}}}, {"quantity": "the reaction energy, in eV", "methods_and_checks": ["Plane-wave PAW DFT on slabs in the DFT code, with no zero-point terms. A learned potential proposed the structures, r²SCAN+rVV10 converged them, and any other method is a single point on those. This sort of step hasn't been checked against measurements. Where 17 of our saddles' energies from the gas were set against experiments, mostly for small molecules on silicon and metals, r²SCAN+rVV10 was off by 0.38 eV on average (70% of their mean size), and too low in 16. On the same structures the error was 0.30 eV (55%) in rev-vdW-DF2, 0.28 eV (51%) in RPBE. RPBE has no dispersion term, so can put a state that dispersion binds, as it does a large adsorbed molecule, far too high. The methods' agreement is therefore also counted without it."], "members": [{"member": "GaN, at a surface Ga atom, with one top atom in four uncovered", "note": "Its own record lists a doubt.", "r²SCAN+rVV10": -3.41, "HSE06-D3(BJ)": -3.38, "rev-vdW-DF2": -3.03, "RPBE": -2.55, "ωB97M-V": -3.16}, {"member": "InN, at a surface In atom, with one top atom in four uncovered", "note": "Its own record lists a doubt.", "r²SCAN+rVV10": -3.07, "HSE06-D3(BJ)": -3.08, "rev-vdW-DF2": -2.76, "RPBE": -2.35}], "agreement": {"margin": 0.03, "all methods but RPBE": {"on_each_member's_sign": {"agree": 2, "disagree": 0}, "on_each_pair's_order": {"agree": 1, "disagree": 0}}, "all methods": {"on_each_member's_sign": {"agree": 2, "disagree": 0}, "on_each_pair's_order": {"agree": 1, "disagree": 0}}, "HSE06-D3(BJ) against r²SCAN+rVV10": {"on_each_member's_sign": {"agree": 2, "disagree": 0}, "on_each_pair's_order": {"agree": 1, "disagree": 0}, "mean_difference": 0.01, "mean_absolute_difference_as_percent_of_the_mean_size": 0.6, "mean_absolute_difference_in_changes_between_members_as_percent_of_their_mean_size": 11.8}, "rev-vdW-DF2 against r²SCAN+rVV10": {"on_each_member's_sign": {"agree": 2, "disagree": 0}, "on_each_pair's_order": {"agree": 1, "disagree": 0}, "mean_difference": 0.345, "mean_absolute_difference_as_percent_of_the_mean_size": 10.6, "mean_absolute_difference_in_changes_between_members_as_percent_of_their_mean_size": 20.6}, "RPBE against r²SCAN+rVV10": {"on_each_member's_sign": {"agree": 2, "disagree": 0}, "on_each_pair's_order": {"agree": 1, "disagree": 0}, "mean_difference": 0.79, "mean_absolute_difference_as_percent_of_the_mean_size": 24.4, "mean_absolute_difference_in_changes_between_members_as_percent_of_their_mean_size": 41.2}}}]}